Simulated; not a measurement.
{"material": "amorphous La₄₁Al₂₈Hf₁₇Si₁₄ oxide", "nominal_atomic_percent": {"Al": 10.55, "Hf": 6.4, "La": 15.44, "O": 62.34, "Si": 5.27}, "how_its_cells_were_made": "The learned potential PET-MAD-S 1.6 cooled 6 melts of about 100 atoms (starting temperature 3500 to 3900 K) at 76 to 87 K/ps, with its pressure corrected to DFT's, to 45% of their starting temperature, and then to 300 K in a few ps. VASP, in r²SCAN+rVV10 without spin, then relaxed each glass's atoms and volume at 0 K. Springs kept the hot anions from pairing. So fast a quench leaves more disorder than a real glass has, and the composition may really crystallise or unmix.", "cell": "Number 3 of 6. One cell's values scatter about the glass's.", "atoms_in_the_cell": {"Al": 11, "Hf": 6, "La": 15, "O": 63, "Si": 6}, "structure": {"method": "A learned potential's quench, last relaxed in r²SCAN+rVV10 by our DFT code.", "cubic_cell_side_angstrom": 11.296, "positions_angstrom": {"Al": [[8.84, 0.07, 0.87], [3.97, 2.22, 1.2], [9.25, 8.07, 2.32], [4.4, 9.56, 4.43], [6.34, 0.6, 0.34], [10.84, 2.13, 4.41], [3.22, 5.12, 6.9], [11.09, 9.88, 0.81], [1.01, 2.93, 7.17], [1.3, 8.97, 9.49], [6.52, 9.26, 2.12]], "Hf": [[8.94, 3.31, 1.99], [0.88, 6.77, 1.31], [5.91, 3.76, 2.51], [9.61, 4.58, 7.63], [10.33, 9.31, 6.64], [6.27, 4.64, 8.44]], "La": [[11.09, 5.34, 4.47], [9.6, 7.2, 10.09], [3.14, 4.27, 10.17], [0.83, 9.96, 3.85], [0.86, 1.64, 1.31], [7.52, 6.33, 4.68], [3.99, 1.07, 9.05], [3.66, 10.08, 1.34], [6.48, 6.37, 0.53], [3.67, 6.52, 3.72], [8.18, 11.05, 3.99], [3.25, 2.2, 4.74], [4.46, 8.17, 7.65], [9.44, 1.45, 9.28], [7.26, 2.78, 5.69]], "O": [[5.45, 10.16, 3.18], [4.11, 3.97, 1.46], [9.62, 10.03, 1.88], [3.31, 4.72, 5.2], [10.79, 2.91, 8.01], [10.03, 10.1, 4.91], [4.07, 11.04, 5.32], [9.27, 1.62, 4.99], [9.87, 3.06, 0.09], [1.3, 10.56, 1.43], [8.84, 6.47, 7.86], [1.11, 10.11, 6.34], [2.37, 3.86, 7.8], [3.04, 1.4, 2.43], [2.98, 9.04, 3.55], [10.66, 5.54, 0.74], [0.17, 8.72, 10.81], [7.19, 5.72, 9.79], [0.11, 7.72, 5.73], [1.74, 1.29, 7.33], [8.05, 3.33, 8.12], [5.7, 1.88, 1.35], [6.56, 4.9, 6.43], [1.0, 3.65, 11.04], [2.74, 7.77, 1.13], [6.73, 0.21, 5.8], [10.7, 3.35, 3.04], [8.55, 7.65, 0.72], [8.82, 1.37, 2.1], [1.72, 10.58, 8.91], [7.85, 0.85, 10.78], [5.13, 3.22, 9.32], [0.69, 3.05, 5.44], [2.99, 1.96, 11.06], [9.44, 6.55, 3.34], [11.15, 8.25, 2.1], [10.33, 5.01, 9.59], [7.74, 3.78, 3.58], [4.82, 1.75, 6.76], [4.84, 8.09, 5.29], [4.97, 10.58, 7.71], [10.68, 11.13, 7.79], [0.57, 0.94, 3.65], [9.23, 4.63, 5.69], [7.73, 8.56, 3.17], [8.49, 8.26, 6.02], [5.33, 2.72, 4.11], [10.44, 0.12, 11.26], [0.18, 5.5, 7.03], [5.41, 8.4, 1.15], [2.97, 8.48, 9.86], [4.46, 5.63, 8.03], [2.43, 6.79, 6.82], [1.52, 5.91, 2.9], [5.76, 5.75, 3.01], [9.07, 8.96, 8.36], [4.36, 6.32, 10.72], [7.35, 4.19, 1.1], [7.2, 10.68, 1.34], [1.75, 6.3, 10.7], [6.59, 7.86, 7.98], [0.47, 8.0, 8.24], [4.92, 11.22, 10.9]], "Si": [[5.23, 0.21, 6.4], [10.84, 4.31, 10.96], [8.1, 7.9, 7.55], [0.83, 6.98, 6.99], [1.01, 11.17, 7.56], [3.08, 7.23, 10.92]]}}, "density": {"method": "The volume that VASP's r²SCAN+rVV10 gave after the learned potential's quench.", "known_error": "It was 4% from the measured density (root mean square) in 45 oxide glasses and dense films.", "g_per_cm3": 5.33}, "thermal_conductivity": {"method": "Calculated by the harmonic theory of Allen and Feldman, in r²SCAN+rVV10 without spin, by our plane-wave PAW DFT code. That relaxed the cell's atoms again at its volume, to 0.003 eV/Å, and found its force constants by perturbation theory, at 500 eV and Γ. They were interpolated to 4×4×4 wavevectors, with the long-ranged forces of the Born charges. A mode's diffusivity sums its couplings to the others by the heat flux, and we gave that sum's delta function a Gaussian's standard deviation of 1.1 meV, which is four spacings of the lower half of the modes. The modes have Bose–Einstein statistics, and the structure is frozen at every temperature. Anharmonicity, the long free paths of sound waves, any electrons' heat and a film's interfaces are left out.", "known_error": "It usually reads low, and it failed its check on films. For about 55 bulk oxide glasses at room temperature, it gave a median 0.8 of the measured value, and 0.65 to 1.1 for eight in ten. About a quarter of those were measured as diffusivities, which we multiplied by our own heat capacities. For 19 oxide and nitride films the median was 0.8 too, but that range was 0.5 to 1.6, and it predicted the changes between one laboratory's films no better than assuming none. In–Zn and In–Ga–Zn oxides read 0.45 to 0.75, and no oxide of Hf or Zr could be checked. Other temperatures are nearly unchecked, and the cold values can be much lower still, as Si₃N₄'s was at 100 K.", "at_300_k_w_per_m_k": 0.666, "along_x_y_and_z_at_300_k_w_per_m_k": [0.672, 0.663, 0.662], "by_temperature_w_per_m_k": {"100 K": 0.352, "150 K": 0.474, "200 K": 0.56, "250 K": 0.622, "300 K": 0.666, "400 K": 0.721, "500 K": 0.752, "600 K": 0.771}}, "dielectric_response": {"method": "Perturbation theory in r²SCAN+rVV10 by our DFT code, on a shifted 2×2×2 mesh, with the ions' part from the harmonic modes at Γ. One soft mode can dominate that part in a cell.", "known_error": "These weren't themselves checked against measurements. In 356 oxide cells both constants were a median 2% above those of a method in VASP, whose static constant erred by about 25% against measured oxides. That one was 1.6 to 1.8 times too high for five of nine films with much La or Zr, and only 0.4 to 0.6 of the four highest measured constants, those of Nb₂O₅, SrTa₂O₆, LaLuO₃ and a bismuth borate.", "electronic_dielectric_constant": 3.44, "static_dielectric_constant": 14.1, "mean_born_charges_e": {"Al": 2.7, "Hf": 4.48, "La": 4.06, "O": -2.16, "Si": 3.07}}, "run_times": ["r²SCAN+rVV10 relaxation, perturbation theory with a field and Allen–Feldman sums in our DFT code (101 atoms): 801 s on 16 vCPUs (AMD EPYC)."]}